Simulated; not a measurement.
{"formula": "GeSe", "space_group": "R-3m", "property": "Seebeck coefficient against doping and temperature", "of": {"carriers": "holes"}, "method": {"name": "Boltzmann equation at a constant relaxation time, on r²SCAN's bands with spin–orbit coupling and without rVV10", "program": "The DFT code and BoltzTraP2 26.3.1", "known_error": "In our tests on six undoped semimetals at 300 K, it had the wrong sign in four, and missed the measured coefficients by 9 to 177 μV/K. In later tests with the DFT code on ScAs and WSi₂, whose bands overlap by over 1 eV, it had the right signs, and missed their small coefficients by up to 7 μV/K. In our tests on 18 doped crystals with gaps under 1 eV in r²SCAN, it missed 76 measured coefficients by 24 μV/K in the median, and nine in ten by under 100."}, "notes": ["BoltzTraP2 interpolated the bands from 407 k-points that symmetry leaves distinct, and misses further points near the edges by about 1 meV.", "Each mass is that of one parabolic band with as many holes and the same conductivity or Seebeck coefficient. Those are of the holes alone, and count the undoped crystal's own among them.", "The values without an axis are for grains of all orientations side by side.", "While one sign of carrier conducts, the coefficient depends on how the relaxation time changes with energy, and not on its length. The second set of values has scattering in proportion to the density of states, which in doped crystals missed measurements by more, nearly always falling short, and sometimes had the wrong sign.", "Doping only moves the Fermi level in the static crystal's bands, which is crude at 10²¹ per cm³. Phonon drag and polarons are left out, and whether the crystal can be so doped or so heated isn't calculated."], "caution": "Some of these results are doubtful; see the notes after them.", "values": {"net_doping_per_cm3": [1e+18, 1e+19, 1e+20, 1e+21], "seebeck_coefficient_microvolt_per_K": {"300 K": [-93, 16, 81, null], "600 K": [-87, -62, 93, null], "900 K": [-80, -69, 41, null]}, "seebeck_coefficient_with_scattering_by_density_of_states_microvolt_per_K": {"300 K": [33, 106, 67, null], "600 K": [51, 65, 95, null], "900 K": [53, 58, 85, null]}, "seebeck_coefficient_by_axis_microvolt_per_K": {"a": {"300 K": [-138, -25, 90, null], "600 K": [-112, -87, 97, null], "900 K": [-99, -87, 35, null]}, "c": {"300 K": [8, 86, 63, null], "600 K": [-15, 5, 86, null], "900 K": [-19, -10, 56, null]}}, "conductivity_over_relaxation_time_1e18_per_ohm_m_s": {"300 K": [1.3, 1.3, 6.2, null], "600 K": [5.0, 4.9, 7.1, null], "900 K": [9.9, 9.8, 10, null]}, "conductivity_over_relaxation_time_by_axis_1e18_per_ohm_m_s": {"a": {"300 K": [1.3, 1.2, 6.1, null], "600 K": [5.5, 5.3, 7.4, null], "900 K": [11, 11, 11, null]}, "c": {"300 K": [1.2, 1.4, 6.4, null], "600 K": [4.0, 4.0, 6.6, null], "900 K": [6.9, 6.9, 8.1, null]}}, "undoped_seebeck_coefficient_microvolt_per_K": {"300 K": -104, "600 K": -89, "900 K": -81}, "undoped_seebeck_coefficient_with_scattering_by_density_of_states_microvolt_per_K": {"300 K": 23, "600 K": 49, "900 K": 52}, "undoped_seebeck_coefficient_by_axis_microvolt_per_K": {"a": {"300 K": -149, "600 K": -115, "900 K": -100}, "c": {"300 K": -3, "600 K": -17, "900 K": -20}}, "undoped_conductivity_over_relaxation_time_1e18_per_ohm_m_s": {"300 K": 1.3, "600 K": 5.0, "900 K": 9.9}, "undoped_conductivity_over_relaxation_time_by_axis_1e18_per_ohm_m_s": {"a": {"300 K": 1.4, "600 K": 5.6, "900 K": 11}, "c": {"300 K": 1.2, "600 K": 4.0, "900 K": 6.9}}, "undoped_carriers_of_each_sign_per_cm3": {"300 K": 8.7e+18, "600 K": 3.4e+19, "900 K": 6.9e+19}, "fermi_level_below_the_valence_band_top_eV": {"300 K": [-0.02, -0.01, 0.1, null], "600 K": [-0.01, 0.0, 0.09, null], "900 K": [0.02, 0.02, 0.09, null]}, "conductivity_mass_in_electron_masses": {"300 K": [0.51, 0.5, 0.46, null], "600 K": [0.46, 0.46, 0.45, null], "900 K": [0.45, 0.45, 0.45, null]}, "seebeck_mass_in_electron_masses": {"300 K": [0.77, 0.75, 0.62, null], "600 K": [0.63, 0.63, 0.59, null], "900 K": [0.59, 0.59, 0.58, null]}, "highest_power_factor_over_relaxation_time_1e10_W_per_m_K2_s": {"300 K": 4.3, "600 K": 9.9, "900 K": 18}, "doping_at_that_power_factor_per_cm3": {"300 K": 7e+19, "600 K": 2e+20, "900 K": 5e+20}, "seebeck_coefficient_at_that_power_factor_microvolt_per_K": {"300 K": 102, "600 K": 83, "900 K": 78}, "gap_of_these_bands_eV": 0.06}, "structure": {"cell": {"a": 3.75, "c": 23.481}, "sites": [["Ge", "6c", 0, 0, 0.2079], ["Se", "6c", 0, 0, 0.4017]], "relaxed_in": "r²SCAN+rVV10", "starting_structure": "a calculated one from the Alexandria database"}, "ground_state": {"method": "r²SCAN+rVV10", "program": "dft", "energy_above_hull_meV_per_atom": 0, "magnetic_order": "none"}, "notes_on_the_results": {"notes": ["The undoped crystal's own electrons and holes change the coefficient by 10 μV/K or more up to 10¹⁹ per cm³ at 300 K, up to 10²⁰ at 600 K and up to 10²⁰ at 900 K, and the second set's often at heavier doping and lower temperature too. Those values, of which some even have their sign reversed, hang on the gap, and on giving electrons and holes the same relaxation time. r²SCAN usually makes a gap too narrow. HSE06 gives these bands a gap of 0.19 eV.", "The bands have a gap of 0.06 eV, against a gap of 0.06 eV without spin–orbit coupling. A narrow gap or an overlap can change much with the method, and these results with it.", "Within 0.3 eV of their top, the valence bands have maxima at Γ (one valley).", "If the real crystal has a gap, even HSE06 may leave it too narrow or closed, since the structure was relaxed without one, which can move the bonds that set it.", "The undoped values hang on the gap, and the coefficient above all on the assumption that electrons and holes have the same relaxation time. At 300, 600 and 900 K the two sets disagree even in its sign, so the bands alone don't settle it.", "A null Seebeck coefficient at one doping is where the Fermi level would lie over 0.5 eV beyond the gap, which wasn't calculated.", "The highest power factor is sought among the dopings of 10¹⁷ to 10²¹ per cm³ that give the coefficient the carriers' own sign, and leave the Fermi level within 0.5 eV of the gap. At 600 and 900 K its coefficient is under 100 μV/K in size, so the carriers' own conduction of heat would leave a poor thermoelectric.", "The remaining notes are on the crystal's structure and ground state.", "The ground state's bands, in r²SCAN+rVV10, touch or overlap only slightly, and that functional can close a real gap."]}, "run_times": {"this_property": ["r²SCAN single point, 2 runs (4 atoms): 5 s (100 k-points) and 14 s (2,700 k-points) on 4 vCPUs (AMD EPYC).", "r²SCAN single point with band energies, 4 runs (4 atoms, 512 k-points): from 6 s (bands at 19 k-points) to 12 s (bands at 16 k-points) on 4 vCPUs (AMD EPYC), summing to 37 s.", "r²SCAN+SOC single point with band energies, 3 runs (4 atoms, 675 k-points): from 9 s (bands at 249 k-points) to 13 s (bands at 144 k-points) on 16 vCPUs, summing to 33 s.", "BoltzTraP2, band interpolation and Boltzmann transport (4 atoms, 4 bands, 407 irreducible k-points): 5 s on 4 vCPUs (AMD EPYC).", "BoltzTraP2, band interpolation and search for valleys (4 atoms, 4 bands, 407 irreducible k-points): 5 s on 4 vCPUs (AMD EPYC).", "Together these used 13 vCPU-minutes."]}}